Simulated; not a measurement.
{"formula": "Cs3RbAu2Sb2", "space_group": "Pm", "property": "Mössbauer parameters", "of": {"nucleus": "197Au"}, "method": {"name": "r²SCAN+rVV10", "program": "dft", "known_error": "Those of linear gold(I) were 11 to 38% too small, and those of square-planar gold(III) up to 1.9 mm/s off, most of all where the measured one is near zero."}, "notes": ["Spin–orbit coupling is left out, which can move the gradients at and beside Au and Sb. In our tests it moved some heavy elements' by next to nothing, and Bi's in Bi₂Se₃ by over half.", "The line was fitted to shifts from −1.47 to +2.45 mm/s, so one outside that range may be further off.", "The remaining notes are on the crystal's structure and ground state.", "Without spin–orbit coupling, a narrow gap in r²SCAN+rVV10 of a compound of Sb, Te, Hg or Tl can be too wide as well as too narrow."], "caution": "The crystal's structure or ground state is in some doubt; see the notes after the results.", "structure": {"cell": {"a": 6.608, "b": 7.033, "c": 7.309, "beta": 110.34}, "sites": [["Cs", "1a", 0, 0, 0], ["Cs", "1a", 0.3536, 0, 0.6812], ["Cs", "1b", 0.0435, 0.5, 0.296], ["Rb", "1b", 0.6979, 0.5, 0.6141], ["Au", "2c", 0.5188, 0.2504, 0.1542], ["Sb", "1a", 0.7533, 0, 0.4118], ["Sb", "1b", 0.3002, 0.5, 0.8862]], "relaxed_in": "r²SCAN+rVV10", "starting_structure": "a calculated one from the Open Quantum Materials Database"}, "values": {"sites": {"Au": {"isomer_shift_mm_per_s": null, "quadrupole_splitting_mm_per_s": -5.48, "Vzz_1e21_V_per_m2": -51.5, "asymmetry": 0.15, "Vzz_axis": "towards a neighbouring Sb"}}}, "ground_state": {"method": "r²SCAN+rVV10", "program": "dft", "energy_above_hull_meV_per_atom": 4, "magnetic_order": "none"}, "notes_on_the_results": {"notes": ["The parameters are for atoms at rest. Velocities are for the γ ray of 77.3 keV. The splitting has the sign of eQVzz, for the ground level's tabulated quadrupole moment Q of +547 mb (Stone, IAEA, INDC(NDS)-0833, 2021).", "At Au the isomer shift comes out as +4.16 mm/s.", "By Löwdin's projections in the DFT code, Au's d orbitals hold 9.73 electrons, and dxy + dx²−y² − (dxz + dyz)/2 − dz² is +0.13, with z along the axis of Vzz. These counts move charge from anions to cations, so they compare only between sites with like neighbours, and to about 0.03 electron. A positive imbalance makes Vzz more positive, but uneven p orbitals, which aren't counted, often outweigh it.", "The isomer shift is against a source in Pt, from the density at the nucleus by a straight line that is fitted to the measured shifts of 12 sites. It misses those by nearly a fifth of their range, so the shift isn't given as a value.", "The remaining notes are on the crystal's structure and ground state.", "The crystal's relaxation moved far from the starting structure."]}, "run_times": {"this_property": ["r²SCAN+rVV10 single point with electric field gradients (8 atoms, 120 k-points): 39 s on 4 vCPUs (Intel Xeon).", "r²SCAN+rVV10 single point (8 atoms, 120 k-points): 72 s on 4 vCPUs (Intel Xeon).", "Together these used 7.4 vCPU-minutes."]}}